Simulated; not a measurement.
{"formula": "Ba2Cu2AmNbO8", "space_group": "P4/mmm", "property": "magnetic ground state among collinear orders", "method": {"name": "r²SCAN+U (U = 3 eV on Cu)", "program": "dft", "known_error": "It can choose the wrong order, or give one to a crystal that really has none, and on three antiferromagnets of divalent Cu in our tests, r²SCAN with a U made the strongest coupling 1.3 to 1.9 times the measured one."}, "notes": ["The moments are spins alone, and a site's is that within a sphere whose radius is about 0.4 of its atom's shortest bond.", "The values with spin–orbit coupling rest on a further run, with no atom moved and the spins started along c. All the others leave it out.", "Nearly all the compounds of Am from which the hull is built are copies of like elements' compounds, so a missing competing phase is likelier than usual.", "A partly filled 5f shell has several states in r²SCAN, and a calculation can end in one that is up to 0.1 eV per atom above the lowest, with another gap and another ranking of the magnetic orders. In our tests against measurement, r²SCAN bound trivalent americium too weakly, by about 0.8 eV for each Am atom, and tetravalent by 0.4. So it can make americium divalent where it really isn't.", "The moments on americium are the spins alone, without the orbital moment. In trivalent americium, the usual kind, the orbital moment cancels the spin, so americium may really have no moment.", "r²SCAN puts the filled 5f levels of americium too high and the empty ones too low, so the real gap may be much wider than r²SCAN's, as it was by 1.5 to 2 eV in our tests of three dioxides.", "With spin–orbit coupling a gap in r²SCAN+U is usually too narrow, so it needn't be nearer the real one than the gap without."], "caution": "Some of these results are doubtful; see the notes after them.", "values": {"magnetic_order": "antiferromagnetic", "kind_of_order_is_decided_in_this_method": true, "net_moment_μB_per_formula_unit": 0.0, "site_moments_μB": {"Cu": [0.55, -0.55], "Am": [5.44, -5.44]}, "with_spin_orbit": {"sizes_of_spin_moments_μB": {"Cu": 0.52, "Am": 5.2}}, "without_it_on_the_same_k_points": {"sizes_of_spin_moments_μB": {"Cu": 0.55, "Am": 5.45}}, "list_of_orders": [{"order": "the ground state's order (spins opposed in half of the Am–Cu pairs at 3.24 Å, none of the Cu–Cu pairs at 3.25 Å, all at 3.97 Å and none at 8.65 Å)", "energy_meV_per_magnetic_atom": -57}, {"order": "spins opposed in half of the Am–Cu pairs at 3.24 Å, all of the Cu–Cu pairs at 3.25 Å, all at 3.97 Å and none at 8.65 Å", "energy_meV_per_magnetic_atom": -56}, {"order": "spins opposed in half of the Am–Cu pairs at 3.24 Å, all of the Cu–Cu pairs at 3.25 Å, all at 3.97 Å and all at 8.65 Å", "energy_meV_per_magnetic_atom": -56}, {"order": "Am opposed to Cu (spins opposed in all of the Am–Cu pairs at 3.24 Å, none of the Cu–Cu pairs at 3.25 Å, none at 3.97 Å and none at 8.65 Å)", "energy_meV_per_magnetic_atom": 0}]}, "structure": {"cell": {"a": 3.963, "c": 11.927}, "sites": [["Ba", "2g", 0, 0, 0.3037], ["Cu", "2h", 0.5, 0.5, 0.1381], ["Am", "1a", 0, 0, 0], ["Nb", "1d", 0.5, 0.5, 0.5], ["O", "2e", 0, 0.5, 0.5], ["O", "2h", 0.5, 0.5, 0.3356], ["O", "4i", 0, 0.5, 0.1233]], "relaxed_in": "r²SCAN+U (U = 3 eV on Cu)", "starting_structure": "a guess, made by putting other elements into another crystal's structure, with its cell estimated from like compounds, by learned potentials and a fit to DFT's volumes"}, "ground_state": {"method": "r²SCAN+U", "program": "dft", "energy_above_hull_meV_per_atom": 23}, "notes_on_the_results": {"notes": ["By their coarse meshes of k-points, the list's energies can be several meV off.", "Spins are opposed in half of the Am–Cu pairs at 3.25 Å and in none of the Cu–Cu pairs at 3.29 Å. The spins form alternating (110) layers, 2.8 Å apart. The pairs that O bridges at over 140° are Cu–O–Cu at 3.96 Å (170°), all opposed.", "This is the lowest state found from 12 collinear starts. The list's distances and energies, per Cu or Am atom, are from rougher runs with fewer k-points, on the structure relaxed from parallel spins. With the two compared states relaxed and with the full k-points, this state lies 61 meV per Cu or Am atom below the state that parallel spins led to. Some spins of a parallel start turned over by themselves, so there is no relaxed parallel state to compare with. One of the rougher runs did end with its spins parallel (0.2 μB on Cu), at +38 on the list's scale. The list leaves out further states, from −29 up.", "The electrons with a U may settle in several states, and this is the lowest that a search found in this cell. A run that starts from free atoms' orbitals, with high parallel spins, ends instead in a metal. Before DFT's relaxation, which may have begun from a structure that a learned potential had relaxed, that lies 2 meV per atom above the lowest state that a search of the orbitals finds."]}}